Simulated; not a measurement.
{"film": "amorphous In–Ga oxide (In:Ga = 3:1)", "defect": "an oxygen vacancy", "method": "Plane-wave PAW DFT in VASP 6.6.1, with the potentials In_d, Ga_d_GW, Zn, O and H, at 450 eV, in a periodic amorphous cell of about 72 metal atoms, made self-consistent at the one k-point (¼, ¼, ¼). Each run begins with a rough one in PBEsol, which in a charged cell gives a BRMIX warning, as it starts from neutral atoms. Every run is a single point at a structure that r²SCAN relaxed in our DFT code, in a cell that a learned potential had quenched. A defect's structure is a minimum from a search about one site. It needn't be the lowest there, nor its charge the stable one. The cell has one defect for about 100 O, and a uniform background cancels any charge. Its O are matched to the perfect film's by the least movement, which also names any vacant site, and a distance from the defect is from the nearest of that site and its H. r²SCAN and LAK are meta-GGAs, and HSE06 is a screened hybrid. A quadrupole coupling, as NMR sees it, is C_Q = eQV_zz/h, where V_zz is the largest principal value in size of the electric field gradient at the nucleus, with the atoms at rest and no spin. η is that tensor's asymmetry, from 0 to 1, and near 1 the sign of C_Q means little. Q is 2.85783 for ²H, −25.58 for ¹⁷O, 772 for ¹¹⁵In, 107 for ⁷¹Ga and 122 for ⁶⁷Zn, in mb (Pyykkö, Mol. Phys. 116, 1328, 2018), the last good to 8%. The cores are frozen, so their polarisation is left out. The atoms described are any H, any hydroxyl's O, the nearest metal to any H on metal and, where electrons are trapped, the nearby metal or pair of metals whose spheres gain most s electrons in r²SCAN. Beside an H, those must also match the metals that hold the electrons in our DFT code. If that leaves no O or no metal, the most changed one is added, which is that within 4 Å whose 1s level the defect moves most, up or down. In, Ga and Zn count as bonded to O within 2.65, 2.35 and 2.5 Å, and to H within 2.45, 2.2 and 2.25, and H to O within 1.3.", "film's_making": "The film is modelled by 8 cubic, periodic and stoichiometric cells of 180 atoms, with no surface and no hydrogen of their own. A learned potential cooled each from a melt, at 10 K/ps from 1,900 to 700 K, at no pressure. r²SCAN relaxed the cells to zero pressure, though a cube keeps a shear stress of about 1 GPa, and aged them: it put a vacancy (neutral, and +2) or a proton at each O, or a hydride beside each metal atom, relaxed, undid that and relaxed again, and kept any form that was over 0.04 eV lower with no O–O or metal–metal bond. A wider search can still find lower ones. A sputtered or ALD film isn't made so, and its structure may differ.", "known_errors": "Against PySCF's r²SCAN with all electrons in 11 small molecules, the gradients at In, Ga and Zn were on average 10 to 12% too small with the usual potentials, and 2 to 4% with semicore ones, which free the next s and p shells. With either they were about 4% too small at O, and 3% too large at H. In four cells of amorphous InGaZnO₄, semicore potentials raised In's by 10%, Ga's by 9% and Zn's by 4%. No value here is corrected for that. In five defects' cells with the usual potentials, a cutoff of 600 eV or four k-points moved an element's in r²SCAN by under 1% on average. No larger cell was tried, and no second code has repeated a film.", "lab_check": "Against seven measured couplings of Zn, Ga and O in crystalline oxides and hydroxides, r²SCAN's median miss was 20%, which misses our bar of 15%, LAK's 20% and HSE06's 18%. r²SCAN's were 20 to 26% too small at three Ga, 43% at the one Zn, and up to 17% too large at three O. With semicore potentials, which we tried afterwards, its median miss was 18%. We found none at In or H, or in a film.", "series": "Quadrupole couplings: oxygen vacancies in amorphous In–Ga oxide (In:Ga = 3:1)", "cell": {"name": "cell 3, site 144", "atoms_with_no_defect": "In54 Ga18 O108", "side_Å": 13.35, "film's_density_g/cm³": 6.51}, "charge": "0", "metals_about_the_vacant_site_in_the_perfect_film": "In2Ga", "atoms_within_4_Å_of_the_defect_or_described_below,_by_their_numbers_in_this_cell,_xyz_in_Å": "the vacant site: 0.00 0.00 0.00; Ga 60: 1.47 -0.35 0.48; In 40: -0.89 0.65 1.86; O 112: -2.30 -0.75 -0.76; In 3: -1.04 -0.44 -2.35; O 75: -1.85 1.99 0.43; O 165: 2.56 -0.90 -1.03; Ga 71: -0.73 2.80 -0.80; O 93: -0.86 1.76 -2.34; O 131: 1.69 -2.16 1.35; O 88: 2.84 0.44 1.55; O 162: -2.60 -0.57 1.95; O 74: -0.04 -3.34 -0.66; O 160: 1.08 3.21 -0.63; O 140: 0.65 -1.14 -3.22; O 86: 0.39 0.15 3.47; In 23: 1.52 -2.66 -1.90; In 37: -3.58 0.82 -0.36; In 50: -3.01 -2.13 0.63; Ga 59: 0.49 -3.62 1.10", "about_this_form": ["In r²SCAN this form's highest filled level lies 0.3 to 0.7 eV under the conduction edge. "], "nuclei": [{"nucleus": "¹⁷O of atom 112", "is": "the most changed O within 4 Å", "neighbours_(and_how_many_O_each_metal_has)": "In at 2.04 Å (4 O), In at 2.06 Å (5 O), In at 2.09 Å (5 O)", "from_the_defect_Å": 2.54, "in_the_perfect_film": "In at 2.13 Å (5 O), In at 2.16 Å (6 O), In at 2.22 Å (5 O), In at 2.31 Å (6 O)", "moved_from_there_Å": 0.57, "in_the_perfect_film_in_r²SCAN": {"C_Q_MHz": 2.76, "η": 0.27}, "C_Q_MHz": {"r²SCAN": 6.86, "LAK": 6.42, "HSE06": 7.11}, "η": {"r²SCAN": 0.41, "LAK": 0.41, "HSE06": 0.43}}, {"nucleus": "⁷¹Ga of atom 60", "is": "a metal with a share of the trapped electrons", "neighbours": "O at 1.91, 1.94 and 2.02 Å; nearest metal In at 2.91 Å", "from_the_defect_Å": 1.58, "in_the_perfect_film": "O at 1.82, 1.85, 1.85 and 1.93 Å; nearest metal In at 3.16 Å", "moved_from_there_Å": 0.35, "s_electrons_gained_in_r²SCAN": 0.12, "in_the_perfect_film_in_r²SCAN": {"C_Q_MHz": 17.0, "η": 0.92}, "C_Q_MHz": {"r²SCAN": -19.5, "LAK": -21.2, "HSE06": -20.6}, "η": {"r²SCAN": 0.82, "LAK": 0.76, "HSE06": 0.8}}, {"nucleus": "¹¹⁵In of atom 40", "is": "a metal with a share of the trapped electrons", "neighbours": "O at 2.11, 2.12, 2.17 and 2.19 Å; nearest metal Ga at 2.91 Å", "from_the_defect_Å": 2.16, "in_the_perfect_film": "O at 2.08, 2.10, 2.15, 2.15 and 2.24 Å; nearest metal In at 3.34 Å", "moved_from_there_Å": 0.13, "s_electrons_gained_in_r²SCAN": 0.05, "in_the_perfect_film_in_r²SCAN": {"C_Q_MHz": -195, "η": 0.57}, "C_Q_MHz": {"r²SCAN": -154, "LAK": -147, "HSE06": -159}, "η": {"r²SCAN": 0.7, "LAK": 0.82, "HSE06": 0.78}}], "other_atoms_within_4_Å": {"columns": "the atom (and its neighbours), its distance from the defect in Å, C_Q in MHz in the perfect film in r²SCAN, the same here in r²SCAN, LAK and HSE06, and η here in r²SCAN", "rows": ["In 3 (4 O, was 5 O) 2.61 -118 -322 -319 -341 0.67", "O 75 (In3Ga) 2.75 -2.76 2.49 -2.40 -2.57 0.98", "O 165 (In2Ga) 2.90 -3.26 3.60 3.39 3.82 0.82", "Ga 71 (4 O) 3.00 11.2 11.0 11.0 11.3 0.90", "O 93 (InGa2) 3.05 4.89 5.09 4.72 5.31 0.12", "O 131 (In2Ga2) 3.06 -3.24 -2.60 -2.52 -2.67 0.47", "O 88 (In3Ga) 3.26 4.86 4.47 4.20 4.72 0.58", "O 162 (In3, was In4) 3.30 -2.44 3.43 3.03 3.73 0.80", "O 74 (In2Ga) 3.40 4.59 4.56 4.19 4.83 0.06", "O 160 (In2Ga) 3.44 5.56 5.36 5.04 5.55 0.40", "O 140 (In3) 3.48 4.83 5.45 5.06 5.72 0.56", "O 86 (In4) 3.50 -3.23 -2.23 -2.03 -2.34 0.48", "In 23 (6 O) 3.61 121 -100 -99 -107 0.76", "In 37 (5 O, was 6 O) 3.69 223 292 288 308 0.89", "In 50 (5 O) 3.74 381 -333 -328 -352 0.99", "Ga 59 (4 O) 3.82 10.8 -10.9 -10.9 -11.3 0.96"]}, "run_times": ["r²SCAN ground state, with core levels and field gradients, in VASP, 2 runs (179 to 180 atoms): 660 to 1,358 s each on 16 vCPUs (Intel Xeon).", "LAK ground state, with core levels and field gradients, in VASP (179 atoms): 1,238 s on 16 vCPUs (AMD EPYC).", "HSE06 ground state, with core levels and field gradients, in VASP (179 atoms): 3,210 s on 16 vCPUs (AMD EPYC)."]}